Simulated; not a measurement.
{"molecule": "Zr(OiPr)", "what": "The cross section and rate for the ionisation of isopropoxozirconium by electrons, with its polarisability, in the gas", "formula": "C3H7OZr", "ligands": {"OiPr": "isopropoxo"}, "about": "Each species is calculated as one molecule in vacuum, in its lowest form found. Molecules are chosen to fill series, and some have never been made.", "series": ["The ions of M(OiPr), in the gas", "The ions of ZrX, in the gas", "The ions of ZrClₙ(OiPr), in the gas", "The ions of Zr(OiPr)ₙ, in the gas"], "method": {"structure": "The lowest form found of the neutral, a doublet, from starts that the learned potential OrbMol-v2 proposed. It was relaxed in ωB97X-D3(BJ), in PySCF.", "cross_section": "The binary-encounter-Bethe (BEB) model of Kim and Rudd (Phys. Rev. A 50, 3954), a formula with no fitted constant, on the binding and kinetic energies of Hartree–Fock orbitals from PySCF 2.15.1. Those are in def2-TZVP. The level with the largest share (83%) of the orbital that ωB97X-D3(BJ)'s ion lacks is moved to ωB97M-V's vertical ionisation energy, as is any that lies above that, and the others keep Hartree–Fock's energies, which are often too deep. The rates depend strongly on those levels, so they're rougher than the peak. It's the total over all the ions that a collision gives, but leaves out excitation followed by autoionisation. Orbitals of like energies are listed together. Atoms beyond Ne have that basis uncontracted, and SBKJC core potentials, after Huo and Kim (Chem. Phys. Lett. 319, 576). Ionisation from those cores is left out.", "on_G₀W₀'s_levels": "The same sum, on ωB97X-D3(BJ)'s orbitals in that basis, with their binding energies from PySCF's G₀W₀ (density-fitted, by analytic continuation), and with no level moved. Each estimates a band of the photoelectron spectrum, without spin–orbit coupling, though beyond about 20 eV a real band often breaks up into satellites. Levels that DFT puts deeper than 40 eV only keep DFT's energies, and are marked so. A level's make-up is Löwdin's, in the free atoms' orbitals. Each spin has levels of its own, which only roughly stand for the ion's multiplets.", "dipole_and_polarisability": "ωB97M-V without its VV10 term, in PySCF, with all electrons in x2c-TZVPPall and diffuse functions. The polarisability is the electronic part alone, from the dipole in small static fields."}, "checks_against_measurements": ["On 1 measured peak cross section of a transition metal's compound, BEB on Hartree–Fock's levels is off by 0.30 Å² (2.0%), but that is too few to judge. BEB on G₀W₀'s levels is off by 9.7%.", "The rates, and the cross sections away from the peak, aren't checked.", "On 23 measured first photoelectron bands of transition metals' compounds (mostly closed shells), G₀W₀ is off by a mean of 0.25 eV (2.6%) and at most 0.7 eV, which passes the limit of 5% that was set beforehand. Their deeper levels aren't checked.", "On 16 measured polarisabilities (of hydrides, halides, three metallocenes and OsO4), ωB97M-V is off by a mean of 0.31 Å³ (3.6%), which passes the limit of 6% that was set beforehand, as do its trends. It had no case like this one, so this counts as unchecked."], "doubts": ["Some of these results are doubtful; see the notes after them."], "vertical_ionisation_energy_eV": {"ωB97M-V": 5.95, "PBE0-D3(BJ)": 5.69, "r²SCAN-D4": 5.66, "B2GP-PLYP-D3(BJ)": 5.82, "CCSD(T)": 6.07}, "Hartree–Fock_orbitals_[binding_eV,kinetic_eV,electrons]": [[5.5, 7.2, 1, "moved to the ionisation energy"], [6.7, 16.5, 1], [8.9, 39.6, 1], [12.4, 46.9, 4], [14.1, 34.6, 2], [14.5, 36.8, 2], [15.0, 27.5, 2], [15.0, 39.2, 2], [16.6, 36.9, 2], [17.1, 35.8, 2], [18.2, 36.0, 2], [21.9, 41.5, 2], [25.7, 35.3, 2], [28.3, 42.3, 2], [35.4, 67.4, 2], [39.9, 41.8, 2], [42.3, 41.9, 4], [68.7, 27.7, 2], [306.0, 435.9, 6], [559.3, 794.4, 2]], "BEB_cross_section_Å²": {"8 eV": 1.36, "10 eV": 2.7, "12 eV": 3.78, "15 eV": 5.3, "20 eV": 8.17, "30 eV": 11.9, "50 eV": 14.6, "70 eV": 15.0, "100 eV": 14.4, "200 eV": 11.2, "500 eV": 6.55, "1000 eV": 3.97}, "its_peak": {"eV": 66, "Å²": 15.0}, "BEB_rate_coefficient_for_Maxwellian_electrons_m³_per_s": {"kT = 2 eV": {"value": 3e-15, "with_the_methods'_highest_and_lowest_ionisation_energies": [2.9e-15, 3.6e-15]}, "kT = 3 eV": {"value": 1.2e-14, "with_the_methods'_highest_and_lowest_ionisation_energies": [1.1e-14, 1.3e-14]}, "kT = 5 eV": {"value": 4.2e-14, "with_the_methods'_highest_and_lowest_ionisation_energies": [4.1e-14, 4.5e-14]}, "kT = 10 eV": {"value": 1.4e-13, "with_the_methods'_highest_and_lowest_ionisation_energies": [1.4e-13, 1.5e-13]}}, "on_G₀W₀'s_levels": {"G₀W₀_levels_[binding_eV,kinetic_eV,electrons,make-up]": [[5.8, 10.4, 1, "87% Zr 5s"], [6.3, 13.7, 1, "80% Zr 5s"], [6.7, 38.6, 1, "97% Zr 4d"], [11.1, 50.2, 4, "48% O 2p, 29% C 2p"], [13.3, 35.9, 4, "46% C 2p, 32% H 1s"], [13.9, 39.4, 2, "45% C 2p, 24% H 1s"], [14.1, 28.0, 2, "59% C 2p, 37% H 1s"], [15.2, 35.7, 2, "56% C 2p, 22% O 2p"], [15.8, 35.6, 2, "57% C 2p"], [16.6, 36.9, 2, "47% C 2p, 26% O 2p"], [19.6, 42.9, 2, "26% H 1s, 26% C 2s"], [22.8, 36.2, 2, "48% C 2s, 32% H 1s"], [24.7, 44.1, 2, "50% C 2s, 22% H 1s"], [30.2, 68.7, 2, "55% O 2s"], [36.4, 41.5, 2, "100% Zr 4p"], [37.7, 41.3, 4, "95% Zr 4p"], [60.7, 27.9, 2, "99% Zr 4s", "DFT's"], [280.0, 435.5, 6, "99% C 1s", "DFT's"], [523.2, 793.8, 2, "100% O 1s", "DFT's"]], "BEB_cross_section_Å²": {"8 eV": 1.77, "10 eV": 3.36, "12 eV": 4.67, "15 eV": 6.68, "20 eV": 10.1, "30 eV": 14.3, "50 eV": 17.2, "70 eV": 17.4, "100 eV": 16.5, "200 eV": 12.8, "500 eV": 7.39, "1000 eV": 4.46}, "its_peak": {"eV": 64, "Å²": 17.5}, "BEB_rate_coefficient_for_Maxwellian_electrons_m³_per_s": {"kT = 2 eV": 3.9e-15, "kT = 3 eV": 1.5e-14, "kT = 5 eV": 5.2e-14, "kT = 10 eV": 1.7e-13}, "agreement": "Its first level, at 5.78 eV, is 2% below ωB97M-V's vertical ionisation energy without its spin–orbit shift. Its peak is 16% above that on Hartree–Fock's levels, and its rate at kT = 3 eV is 26% above theirs."}, "in_ωB97M-V": {"dipole_moment_D": 1.49, "mean_polarisability_Å³": 23.7}, "atoms_in_ωB97X-D3(BJ)_Å": "Zr 0.000 0.000 0.000; C -2.838 2.810 -0.463; C -2.395 1.720 -1.426; C -3.520 0.763 -1.787; O -1.332 0.986 -0.839; H -1.999 3.461 -0.209; H -3.628 3.416 -0.914; H -3.223 2.363 0.458; H -1.996 2.178 -2.338; H -4.332 1.303 -2.282; H -3.157 -0.016 -2.460; H -3.914 0.289 -0.885", "notes_on_the_results": {"doubts": ["In the reference determinant of B2GP-PLYP-D3(BJ), Zr(OiPr) is a mixture of spins (⟨S²⟩ is 0.95, against 0.75 for a pure doublet), which makes B2GP-PLYP-D3(BJ) less sure."]}, "run_times": ["ωB97X-D3(BJ) relaxations of a neutral species, with its vibrations, and its single points in four functionals and with spin–orbit coupling, and its ions at that structure, its Hartree–Fock orbitals and its dipole in small fields, in PySCF (12 atoms): 1,552 s on 8 vCPUs (AMD EPYC).", "ωB97X-D3(BJ) single points of a neutral and its cation, with the neutral's Hartree–Fock orbitals and G0W0 levels, in PySCF (12 atoms): 126 s on 4 vCPUs (Intel Xeon)."]}